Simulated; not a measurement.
{"formula": "WMoO4", "space_group": "Cmmm", "property": "lattice thermal conductivity", "of": {"temperature_K": 600}, "method": {"name": "the phonons' Boltzmann equation with three-phonon, four-phonon and isotope scattering but none by spins, and wave-like tunnelling between branches, on forces from r²SCAN+U", "program": "The DFT code, phono3py 4.13 and FourPhonon 1.3, with our own scripts for the force constants", "known_error": "In our test of r²SCAN near 300 K on 44 crystals that are bonded in three dimensions, it lay typically 13% above single crystals' measured values and 50% above polycrystals', and one in ten was off by a factor of 2. None of those was a metal or a magnet, or held hydrogen."}, "notes": ["W and Mo are ordered here on sites with like surroundings, over which a real sample may mix them at random. The conductivity is the ordered model's. Scattering by disorder is left out, so the disordered alloy's may be several times lower, above all where it mixes unlike masses.", "The conductivity is a mean over directions, for the perfect lattice as it is at 0 K, whether or not that survives to this temperature.", "The force constants were fitted to the forces in 156 randomly displaced supercells, with Born charges found by perturbation theory with PBEsol+U, on the crystal as relaxed in that.", "The forces are those of the ferromagnetic state that was calculated, at 0 K. Heat that the spins carry is left out, and so is their scattering of phonons. That scattering would lower the lattice's part, above all where the spins are disordered. In our test at 300 K, MnF₂, MnO and MnTe, and NiO and Fe₂O₃ with a U, came out at 0.7 to 1.4 times their measured conductivities, but Cr₂O₃ at 3.4 times.", "The strongest bonds set the cubic forces' share, which says little of a loosely held atom.", "The carriers' medians are weighted by the heat that each mode carries, and that of the free path needn't be the product of the other two. These medians follow whichever modes still carry the heat, so more scattering can raise them.", "The carriers' speed along a direction is only its part that way, and the figures that name no direction are of the mean.", "Branches are counted from the lowest at each wavevector.", "The phonons' mesh has 2,142 wavevectors, and a listed mode's share of the heat is that of all its equivalent wavevectors together. The modes nearest Γ also stand for the longer waves that the mesh misses, so their shares, and those of the lowest frequencies, depend on the mesh.", "Tunnelling between branches is in the conductivity, and is left out of the shares of the heat and of the medians. Tunnelling isn't calculated again for any figure in grains, with one isotope or without four-phonon scattering.", "The grains' walls are taken to scatter every phonon.", "The heat capacity and the diffusivity too are the vibrations' alone.", "Wavevectors q are in the reciprocal axes of the conventional cell.", "The values leave out spin–orbit coupling.", "The remaining notes are on the crystal's structure and ground state.", "The gap in r²SCAN+U may be too narrow, but a U on Mo or W can also open a gap in a crystal that is really a metal.", "The magnetic orders were compared without spin–orbit coupling, which is strong on W, and can change which is lowest.", "r²SCAN+U can choose the wrong magnetic order, or give one to a crystal that really has none."], "caution": "The crystal's structure or ground state is in some doubt; see the notes after the results.", "values": {"conductivity_W_per_m_K": 17, "conductivity_by_axis_W_per_m_K": {"a": 12, "b": 12, "c": 29}, "isotopically_pure_conductivity_W_per_m_K": 18, "conductivity_in_100_nm_grains_W_per_m_K": 12, "lattice_thermal_diffusivity_mm2_per_s": 5.4, "isochoric_heat_capacity_MJ_per_m3_K": 3.23, "heat_carriers": {"median_free_path_nm": 28, "median_speed_km_per_s": 3.6, "median_lifetime_ps": 7.5, "percent_of_heat_capacity_that_carries_half_the_heat": 2.4}, "heat_carriers_along_the_best_direction": {"median_speed_km_per_s": 3.3, "median_lifetime_ps": 6.2, "percent_of_heat_capacity_that_carries_half_the_heat": 2.0}, "heat_carriers_along_the_worst_direction": {"median_speed_km_per_s": 2.4, "median_lifetime_ps": 8.2, "percent_of_heat_capacity_that_carries_half_the_heat": 0.73}, "frequency_below_which_heat_is_carried_cm-1": {"50%": 94, "90%": 258}, "percent_of_heat_by_frequency_cm-1": {"0 to 50": 21, "50 to 100": 33, "100 to 150": 21, "150 to 200": 9, "200 to 250": 6, "250 to 300": 4, "300 to 350": 2, "over 350": 4}, "percent_of_heat_by_branch": {"1": 29, "2": 26, "3": 22, "4": 5, "5": 4, "6": 3, "7 to 18": 10}, "modes_that_carry_the_most_heat": [{"branch": 2, "at": "q = (0, 0, 1/17)", "equivalent_wavevectors": 2, "frequency_cm-1": 25, "speed_km_per_s": 4.1, "lifetime_ps": 220, "percent_of_heat": 2.1}, {"branch": 3, "at": "q = (0, 0, 1/17)", "equivalent_wavevectors": 2, "frequency_cm-1": 48, "speed_km_per_s": 7.8, "lifetime_ps": 55, "percent_of_heat": 1.9}, {"branch": 1, "at": "q = (0, 1/7, 1/17)", "equivalent_wavevectors": 4, "frequency_cm-1": 29, "speed_km_per_s": 3.7, "lifetime_ps": 120, "percent_of_heat": 1.8}, {"branch": 3, "at": "q = (1/9, 1/7, 1/17)", "equivalent_wavevectors": 8, "frequency_cm-1": 70, "speed_km_per_s": 6.4, "lifetime_ps": 18, "percent_of_heat": 1.4}, {"branch": 3, "at": "q = (1/9, 0, 1/17)", "equivalent_wavevectors": 4, "frequency_cm-1": 64, "speed_km_per_s": 7.3, "lifetime_ps": 25, "percent_of_heat": 1.3}, {"branch": 1, "at": "q = (1/9, 0, 1/17)", "equivalent_wavevectors": 4, "frequency_cm-1": 21, "speed_km_per_s": 2.7, "lifetime_ps": 170, "percent_of_heat": 1.2}, {"branch": 1, "at": "q = (0, 0, 1/17)", "equivalent_wavevectors": 2, "frequency_cm-1": 17, "speed_km_per_s": 2.9, "lifetime_ps": 260, "percent_of_heat": 1.2}, {"branch": 2, "at": "q = (0, 1/7, 0)", "equivalent_wavevectors": 2, "frequency_cm-1": 21, "speed_km_per_s": 2.8, "lifetime_ps": 210, "percent_of_heat": 1.2}], "heat_capacity_weighted_anharmonic_linewidth_percent_of_frequency": 2.1, "cubic_forces_at_classical_thermal_displacements_percent_of_harmonic": 19, "four_phonon_percent_of_heat_carrying_phonons_scattering": 7, "tunnelling_percent_of_conductivity": 2}, "structure": {"cell": {"a": 6.56, "b": 6.687, "c": 3.222}, "sites": [["W", "2a", 0, 0, 0], ["Mo", "2c", 0.5, 0, 0.5], ["O", "4g", 0.2915, 0, 0], ["O", "4j", 0, 0.1844, 0.5]], "relaxed_in": "r²SCAN+U (U = 3 eV on W and 2.7 eV on Mo)", "starting_structure": "a calculated one from the Alexandria database"}, "ground_state": {"method": "r²SCAN+U", "program": "dft", "energy_above_hull_meV_per_atom": 0, "magnetic_order": "ferromagnetic"}, "notes_on_the_results": {"notes": ["The conductivity would be 8% higher without four-phonon scattering, and 2% lower in the relaxation-time approximation.", "Our own correction for the longest sound waves, which phono3py's mesh samples poorly, gives 9% of the conductivity.", "A separate calculation of its harmonic spectrum, by frozen waves, found no imaginary mode at its own wavevectors.", "The remaining notes are on the crystal's structure and ground state.", "The gap depends on the magnetic order: on the k-points of the final runs in r²SCAN+U, an order with opposed spins at +17.7 meV per W or Mo atom has a gap about 1.1 eV wider than the given order's.", "A U works against bonds between atoms of Mo or W, and favours moments in their place: in our tests with r²SCAN, it removed the pairs of MoO₂'s measured structure, and took the real La₂Mo₂O₇ from 9 to 67 meV per atom above the hull. Here such atoms have moments and lie near enough to bond, so those moments, the structure and any gap may be false, and the crystal may seem more stable than it is."]}, "run_times": {"this_property": ["Drawing of randomly displaced supercells: 1 s on 4 vCPUs (AMD EPYC).", "r²SCAN+U single point, 160 runs (spin-polarised): from 15 s (18 atoms, 90 k-points) to 98 s (30 atoms, 60 k-points) on 16 vCPUs, summing to 84 min.", "PBEsol+U single point, 9 runs (6 atoms, spin-polarised): from 4 s (64 k-points, light settings) to 9 s (512 k-points) on 4 vCPUs (AMD EPYC), summing to 50 s.", "PBEsol+U search for the lowest filling of the orbitals, 2 runs (6 atoms, 45 k-points, spin-polarised, light settings): 2 to 20 s each on 4 vCPUs (AMD EPYC).", "PBEsol+U relaxation (6 atoms, 252 k-points, spin-polarised, 6 steps): 13 s on 4 vCPUs (AMD EPYC).", "PBEsol+U single point with band energies, 2 runs (6 atoms, 512 k-points, spin-polarised): 9 s (bands at 15 k-points) and 16 s (bands at 274 k-points) on 4 vCPUs (AMD EPYC).", "PBEsol+U DFPT permittivity and Born charges with their ground state (6 atoms, 512 k-points, 1,440-point non-uniform k-mesh for the field's response in a reduced basis, spin-polarised): 2.8 min on 16 vCPUs (AMD EPYC).", "phono3py and FourPhonon, phonon Boltzmann transport with three-phonon scattering and randomly sampled four-phonon processes, after a fit of force constants to given forces (6 atoms, 2,142 three-phonon q-points): 5.5 min on 16 vCPUs (AMD EPYC).", "Together these used 25 vCPU-hours."]}}